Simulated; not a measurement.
{"formula": "TlYV2O8", "space_group": "I-4m2", "property": "electric field gradients and quadrupole couplings", "method": {"name": "r²SCAN", "program": "dft", "known_error": "In our tests on 74 crystals, 83 quadrupole couplings of various elements lay typically 10% from the measured ones, and within 25% four times in five, though small ones can be far off."}, "notes": ["The gradients are for atoms at rest. Vzz is the tensor's principal value of largest size. A coupling is the size of eQVzz/h, for the isotope's tabulated quadrupole moment Q (Stone, IAEA, INDC(NDS)-0833, 2021). A site's number counts its element's sites in the structure's order.", "Spin–orbit coupling is left out, which can move the gradients at and beside Tl. In our tests it moved some heavy elements' by next to nothing, and Bi's in Bi₂Se₃ by over half.", "We haven't compared a gradient at Tl with measurement, so the known error doesn't cover it.", "The remaining notes are on the crystal's structure and ground state.", "In our tests on thirteen oxides of pentavalent V, the gap in r²SCAN was from 13% narrower than the measured one to 30% wider, and more often wider."], "structure": {"cell": {"a": 7.065, "c": 6.347}, "sites": [["Tl", "2a", 0, 0, 0], ["Y", "2c", 0, 0.5, 0.25], ["V", "2b", 0, 0, 0.5], ["V", "2d", 0, 0.5, 0.75], ["O", "8i", 0.1889, 0, 0.6676], ["O", "8i", 0.3143, 0, 0.0768]], "relaxed_in": "r²SCAN", "starting_structure": "a calculated one from the Alexandria database"}, "values": {"sites": {"Tl": {"Vzz_1e21_V_per_m2": 12.3, "asymmetry": 0.0}, "Y": {"Vzz_1e21_V_per_m2": 7.34, "asymmetry": 0.0}, "V1": {"Vzz_1e21_V_per_m2": -1.54, "asymmetry": 0.0, "Vzz_axis": "along c", "isotope": "51V", "quadrupole_coupling_size_MHz": 1.93, "highest_NQR_line_MHz": 0.414}, "V2": {"Vzz_1e21_V_per_m2": -2.55, "asymmetry": 0.0, "Vzz_axis": "along c", "isotope": "51V", "quadrupole_coupling_size_MHz": 3.21, "highest_NQR_line_MHz": 0.687}, "O1": {"Vzz_1e21_V_per_m2": -2.32, "asymmetry": 0.32, "isotope": "17O", "quadrupole_coupling_size_MHz": 1.44, "highest_NQR_line_MHz": 0.422}, "O2": {"Vzz_1e21_V_per_m2": 5.31, "asymmetry": 0.5, "isotope": "17O", "quadrupole_coupling_size_MHz": 3.29, "highest_NQR_line_MHz": 0.944}}}, "ground_state": {"method": "r²SCAN", "program": "dft", "energy_above_hull_meV_per_atom": 32, "magnetic_order": "none"}, "notes_on_the_results": {"notes": ["By Löwdin's projections, V1's d orbitals hold 3.26 electrons, and dxy + dx²−y² − (dxz + dyz)/2 − dz² is +0.01, with z along the axis of Vzz; V2's d orbitals hold 3.27 electrons, and dxy + dx²−y² − (dxz + dyz)/2 − dz² is 0.00, with z along the axis of Vzz. These counts move charge from anions to cations, so they compare only between sites with like neighbours, and to about 0.03 electron. A positive imbalance makes Vzz more positive, but uneven p orbitals, which aren't counted, often outweigh it."]}, "run_times": {"this_property": ["r²SCAN single point with electric field gradients (12 atoms, 256 k-points): 19 s on 4 vCPUs (Intel Xeon).", "r²SCAN single point (12 atoms, 256 k-points): 22 s on 4 vCPUs (Intel Xeon).", "Together these used 2.7 vCPU-minutes."]}}